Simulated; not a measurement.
{"material": "Cr(110) on CaF₂(110) (fluorite structure)", "family": "metal films on oxides and halides", "design": {"metal": "Cr(110)", "substrate": "CaF2(110)"}, "interface": "Cr(110) on CaF₂(110) (fluorite structure)", "metal_structure": "bcc", "model": "A clean film on a clean face, at 0 K. It is strained to a common cell with at least six of its atoms to a layer, and never to a smaller one or a multiple of that, even where the two lattices match, so it usually meets the face at many different sites. The work of adhesion is the work to part them, or twice the metal's surface energy if that is less. The contact angle follows from it by the Young–Dupré equation.", "method": "r²SCAN+rVV10 with PAW at 450 eV, in our DFT code. The learned potential PET-MAD searched for the face's reconstruction and the film's placing, and DFT relaxed the lowest that it found, with the ceramic's lower half held and the film's outer layers rigid. There is no dipole correction. Each material's crystal and surface energy, and an insulator's band edges, were calculated once beforehand, and aren't among this design's timed runs.", "check_against_measurements": {"summary": "The work of adhesion was compared with published wetting, mostly read at second hand (Harding 1970, Ogino 1973, Li 1992, Gladkikh 2015, and others). Nearly all is of liquid drops, whose works were divided by 0.78, the median ratio of the liquids' measured tensions to the calculated surface energies. On 46 pairs, changes were 0.73 J/m² off, against 0.84 for predicting none, but changes of substrate alone were no better than predicting none, and Fe, Co and Ni on silica came out about 1 J/m² too low. So the least change is supported only for a change of metal. A single contact angle, fitted to all pairs, does better, at 0.60. Pairs that reacted in the laboratory were left out, though some are allowed here, such as Ti on MgO. The angle was not scored, and the height and the barrier are unchecked. Three pairs that were found later, on Y₂O₃ and BaTiO₃, were missed by 0.4 to 0.6 J/m², and leave those figures nearly as they are. Only 16 of the listed crystals were compared, so the rest are unchecked, as are films of Sb, Bi and compounds.", "properties": {"work of adhesion": {"bar": "missed, with an error in a change of 0.73 J/m² where at most 0.45 was allowed, and 73% of signs right where 80% were needed", "least_change_taken_as_resolved": "0.8 J/m²"}}, "failed": {"a work of adhesion's change between two substrates": "an error in a change of 0.68 J/m², against a bar of 0.45 and 0.60 for predicting no change"}}, "known_limit": "The work to part is the strained film's, while the metal's surface energy is the unstrained one. The contact angle, the cap on the work of adhesion and any interface energy therefore mix the two, and may be biased where the strain changes the film's area by over 5%, as it does in this cell. The size of that bias wasn't calculated.", "warnings": ["This method makes chromium far too magnetic, with 2.4 to 2.8 μB inside test films and a lattice constant of 2.945 Å in our DFT code, and 2.7 μB and 2.950 Å for the crystal in VASP, against a measured 0.62 μB and 2.884 Å (as quoted by Harris-Lee et al. 2021, arXiv:2103.02532). Held nonmagnetic, in cells of other strains, its surface energy was a quarter higher, and its work to part about 0.1 J/m² higher on three oxides and 1.0 higher on one nitride. So its values needn't be real chromium's.", "The pair was screened for reactions by a potential with no spin, which can miss this metal's."], "work_of_adhesion_J_per_m2": 0.72, "work_to_part_J_per_m2": 0.72, "work_to_part_before_sides_relax_J_per_m2": 1.21, "work_to_part_by_PET_MAD_J_per_m2": 0.74, "given_back_as_sides_relax_J_per_m2": {"film": 0.2, "ceramic": 0.28}, "contact_angle_degrees": 140, "metal_surface_energy_J_per_m2": 3.13, "ceramic_surface_energy_mean_of_both_faces_J_per_m2": 0.86, "first_layer_above_highest_ceramic_atom_angstrom": 1.86, "first_layer_to_nearest_ceramic_atom": {"Cr–F": {"least_angstrom": 2.08, "mean_angstrom": 2.89, "film_atoms": 22, "film_atoms_near_the_least": 8, "near_means_within_angstrom": 0.35}, "Cr–Ca": {"least_angstrom": 3.07, "mean_angstrom": 3.44, "film_atoms": 22, "film_atoms_near_the_least": 13, "near_means_within_angstrom": 0.35}}, "in_the_top_angstrom_of_a_cell_of_the_bare_face": "2 F and 1 Ca", "area_angstrom2": 124.5, "film_principal_strains": [-0.0396, -0.0396], "angle_as_laid_between_film_shortest_in_plane_bond_and_face_shortest_repeat_degrees": 44.7, "k_mesh": [3, 2, 1], "electron_barrier_with_HSE06_edges_eV": 3.26, "ceramic_HSE06_gap_on_its_mesh_eV": 9.53, "barrier_range_over_the_middle_atoms_eV": 0.6, "barrier_definition": "The bulk's HSE06 conduction edge, lined up on the electrostatic potential at the slab's middle atoms, less the slab's r²SCAN+rVV10 Fermi level. The range is the span of those atoms' line-ups. That span is between single sites of a thin, relaxed slab, and isn't the mean's error. In 173 test designs the innermost atoms alone moved the mean by at most about 0.25 eV.", "bulk_HSE06_and_r2SCAN_edges_seconds_on_16_CPUs": 4, "structure_relaxed_by_PET_MAD": {"cell_angstrom": [[7.66, 5.416, 0.0], [-7.66, 10.832, 0.0], [0.0, 0.0, 27.605]], "elements": ["F", "F", "F", "F", "F", "F", "F", "F", "F", "F", "F", "F", "Ca", "Ca", "Ca", "Ca", "Ca", "Ca", "F", "F", "F", "F", "F", "F", "F", "F", "F", "F", "F", "F", "Ca", "Ca", "Ca", "Ca", "Ca", "Ca", "F", "F", "F", "F", "F", "F", "F", "F", "F", "F", "F", "F", "Ca", "Ca", "Ca", "Ca", "Ca", "Ca", "F", "F", "F", "F", "F", "F", "F", "F", "F", "F", "F", "F", "Ca", "Ca", "Ca", "Ca", "Ca", "Ca", "F", "F", "F", "F", "F", "F", "F", "F", "F", "F", "F", "F", "Ca", "Ca", "Ca", "Ca", "Ca", "Ca", "Cr", "Cr", "Cr", "Cr", "Cr", "Cr", "Cr", "Cr", "Cr", "Cr", "Cr", "Cr", "Cr", "Cr", "Cr", "Cr", "Cr", "Cr", "Cr", "Cr", "Cr", "Cr", "Cr", "Cr", "Cr", "Cr", "Cr", "Cr", "Cr", "Cr", "Cr", "Cr", "Cr", "Cr", "Cr", "Cr", "Cr", "Cr", "Cr", "Cr", "Cr", "Cr", "Cr", "Cr", "Cr", "Cr", "Cr", "Cr", "Cr", "Cr", "Cr", "Cr", "Cr", "Cr", "Cr", "Cr", "Cr", "Cr", "Cr", "Cr", "Cr", "Cr", "Cr", "Cr", "Cr", "Cr", "Cr", "Cr", "Cr", "Cr", "Cr", "Cr", "Cr", "Cr", "Cr", "Cr", "Cr", "Cr", "Cr", "Cr", "Cr", "Cr", "Cr", "Cr", "Cr", "Cr", "Cr", "Cr"], "positions_angstrom": [[-1.915, 9.543, 5.501], [5.745, 4.127, 5.501], [1.915, 4.127, 5.501], [1.915, 9.543, 5.501], [-5.745, 9.543, 5.501], [-1.915, 4.127, 5.501], [-1.915, 6.711, 5.5], [-1.915, 12.127, 5.5], [-5.745, 12.127, 5.5], [1.915, 6.711, 5.5], [1.915, 12.127, 5.5], [5.744, 6.711, 5.5], [-3.83, 5.419, 5.657], [-3.83, 10.835, 5.657], [-0.0, 0.002, 5.657], [-0.0, 5.419, 5.657], [-0.0, 10.835, 5.657], [3.83, 5.419, 5.657], [-3.83, 6.778, 7.443], [-3.83, 12.195, 7.443], [-0.0, 1.362, 7.443], [-0.0, 6.778, 7.443], [-0.0, 12.195, 7.443], [3.83, 6.778, 7.443], [-3.83, 9.474, 7.443], [3.83, 4.058, 7.443], [-0.0, 4.058, 7.443], [-0.0, 9.474, 7.443], [-0.0, 14.891, 7.443], [3.83, 9.474, 7.443], [-1.915, 8.126, 7.361], [-1.915, 13.542, 7.361], [1.915, 2.71, 7.361], [1.915, 8.126, 7.361], [-5.745, 8.126, 7.361], [-1.915, 2.71, 7.361], [-1.915, 9.478, 9.341], [5.745, 4.062, 9.341], [1.915, 4.062, 9.341], [1.915, 9.478, 9.341], [-5.745, 9.478, 9.341], [-1.915, 4.062, 9.341], [-1.915, 6.77, 9.341], [-1.915, 12.186, 9.341], [1.915, 1.354, 9.341], [1.915, 6.77, 9.341], [1.915, 12.186, 9.341], [5.745, 6.77, 9.341], [-3.83, 5.416, 9.342], [-3.83, 10.832, 9.342], [0.0, 0.0, 9.342], [-0.0, 5.416, 9.342], [-0.0, 10.832, 9.342], [3.83, 5.416, 9.342], [-4.027, 6.764, 11.363], [-3.937, 12.197, 11.317], [0.134, 1.382, 11.297], [0.165, 6.776, 11.37], [0.134, 12.171, 11.345], [3.684, 6.777, 11.36], [-3.721, 9.477, 11.319], [4.026, 4.076, 11.367], [-0.176, 4.061, 11.375], [-0.138, 9.455, 11.304], [-0.14, 14.914, 11.347], [3.971, 9.481, 11.361], [-1.948, 8.037, 11.251], [-1.894, 13.447, 11.226], [1.944, 2.798, 11.254], [1.912, 8.214, 11.176], [-5.768, 8.224, 11.228], [-1.919, 2.624, 11.171], [-2.0, 9.336, 13.656], [5.837, 4.262, 13.796], [1.952, 4.358, 12.9], [1.881, 9.465, 13.039], [-5.755, 9.654, 13.01], [-1.899, 4.177, 14.209], [-1.958, 6.489, 12.913], [-1.906, 12.038, 13.028], [-5.665, 12.353, 13.65], [1.869, 6.668, 14.202], [1.818, 12.006, 13.794], [5.775, 6.794, 13.037], [-3.909, 5.396, 13.214], [-3.832, 10.841, 13.193], [0.037, 0.093, 13.171], [-0.004, 5.42, 13.192], [-0.046, 10.751, 13.175], [3.901, 5.446, 13.211], [-0.68, 17.488, 16.159], [6.17, 10.654, 16.001], [3.4, 10.091, 16.218], [2.806, 14.061, 16.111], [2.065, 17.914, 15.681], [1.47, 21.873, 16.0], [5.578, 14.608, 15.684], [4.835, 18.462, 16.113], [-3.412, 17.011, 16.21], [8.324, 15.039, 16.164], [-0.006, 13.551, 16.141], [-1.774, 15.275, 15.804], [-2.386, 19.201, 15.943], [2.368, 7.915, 15.941], [1.754, 11.845, 15.809], [1.039, 15.766, 16.157], [0.42, 19.707, 16.145], [4.52, 12.361, 16.143], [3.821, 16.261, 16.203], [3.125, 20.168, 16.145], [7.233, 12.818, 16.148], [6.599, 16.763, 16.153], [-0.359, 15.513, 18.024], [-1.064, 19.498, 17.978], [-3.837, 18.968, 18.012], [3.123, 12.088, 18.021], [2.411, 16.056, 18.026], [1.728, 19.915, 18.005], [5.912, 12.609, 18.004], [5.23, 16.466, 18.025], [4.519, 20.435, 18.022], [8.707, 13.026, 17.978], [0.341, 11.594, 18.026], [-2.096, 17.229, 18.027], [4.882, 10.33, 17.991], [2.078, 9.877, 18.028], [1.384, 13.75, 17.997], [0.684, 17.736, 18.017], [-0.009, 21.676, 17.995], [4.161, 14.284, 18.026], [3.481, 18.239, 18.025], [2.761, 22.196, 17.991], [6.957, 14.79, 18.016], [-1.402, 13.357, 17.996], [-0.709, 17.492, 20.022], [6.255, 10.598, 20.022], [3.469, 10.106, 20.022], [2.773, 14.045, 20.022], [2.077, 17.984, 20.022], [1.38, 21.923, 20.022], [5.558, 14.537, 20.022], [4.862, 18.476, 20.022], [-3.494, 16.999, 20.022], [8.344, 15.03, 20.022], [-0.012, 13.552, 20.022], [-1.753, 15.276, 20.023], [-2.45, 19.215, 20.023], [2.425, 7.89, 20.023], [1.728, 11.829, 20.023], [1.032, 15.768, 20.023], [0.336, 19.707, 20.023], [4.514, 12.322, 20.023], [3.817, 16.26, 20.023], [3.121, 20.2, 20.023], [7.299, 12.814, 20.023], [6.603, 16.753, 20.023], [-0.36, 15.522, 22.105], [-1.057, 19.461, 22.105], [-3.842, 18.969, 22.105], [3.121, 12.075, 22.105], [2.425, 16.014, 22.105], [1.728, 19.953, 22.105], [5.906, 12.568, 22.105], [5.21, 16.507, 22.105], [4.514, 20.446, 22.105], [8.692, 13.06, 22.105], [0.336, 11.583, 22.105], [-2.101, 17.245, 22.105], [4.862, 10.352, 22.105], [2.077, 9.86, 22.105], [1.38, 13.799, 22.105], [0.684, 17.738, 22.105], [-0.012, 21.677, 22.105], [4.166, 14.291, 22.105], [3.469, 18.23, 22.105], [2.773, 22.169, 22.105], [6.951, 14.783, 22.105], [-1.405, 13.306, 22.105]]}, "structure_relaxed_by_DFT": {"cell_angstrom": [[7.66, 5.416, 0.0], [-7.66, 10.832, 0.0], [0.0, 0.0, 27.605]], "elements": ["F", "F", "F", "F", "F", "F", "F", "F", "F", "F", "F", "F", "Ca", "Ca", "Ca", "Ca", "Ca", "Ca", "F", "F", "F", "F", "F", "F", "F", "F", "F", "F", "F", "F", "Ca", "Ca", "Ca", "Ca", "Ca", "Ca", "F", "F", "F", "F", "F", "F", "F", "F", "F", "F", "F", "F", "Ca", "Ca", "Ca", "Ca", "Ca", "Ca", "F", "F", "F", "F", "F", "F", "F", "F", "F", "F", "F", "F", "Ca", "Ca", "Ca", "Ca", "Ca", "Ca", "F", "F", "F", "F", "F", "F", "F", "F", "F", "F", "F", "F", "Ca", "Ca", "Ca", "Ca", "Ca", "Ca", "Cr", "Cr", "Cr", "Cr", "Cr", "Cr", "Cr", "Cr", "Cr", "Cr", "Cr", "Cr", "Cr", "Cr", "Cr", "Cr", "Cr", "Cr", "Cr", "Cr", "Cr", "Cr", "Cr", "Cr", "Cr", "Cr", "Cr", "Cr", "Cr", "Cr", "Cr", "Cr", "Cr", "Cr", "Cr", "Cr", "Cr", "Cr", "Cr", "Cr", "Cr", "Cr", "Cr", "Cr", "Cr", "Cr", "Cr", "Cr", "Cr", "Cr", "Cr", "Cr", "Cr", "Cr", "Cr", "Cr", "Cr", "Cr", "Cr", "Cr", "Cr", "Cr", "Cr", "Cr", "Cr", "Cr", "Cr", "Cr", "Cr", "Cr", "Cr", "Cr", "Cr", "Cr", "Cr", "Cr", "Cr", "Cr", "Cr", "Cr", "Cr", "Cr", "Cr", "Cr", "Cr", "Cr", "Cr", "Cr"], "positions_angstrom": [[-1.915, 9.543, 5.501], [5.745, 4.127, 5.501], [1.915, 4.127, 5.501], [1.915, 9.543, 5.501], [-5.745, 9.543, 5.501], [-1.915, 4.127, 5.501], [-1.915, 6.711, 5.5], [-1.915, 12.127, 5.5], [-5.745, 12.127, 5.5], [1.915, 6.711, 5.5], [1.915, 12.127, 5.5], [5.744, 6.711, 5.5], [-3.83, 5.419, 5.657], [-3.83, 10.835, 5.657], [-0.0, 0.002, 5.657], [-0.0, 5.419, 5.657], [-0.0, 10.835, 5.657], [3.83, 5.419, 5.657], [-3.83, 6.778, 7.443], [-3.83, 12.195, 7.443], [-0.0, 1.362, 7.443], [-0.0, 6.778, 7.443], [-0.0, 12.195, 7.443], [3.83, 6.778, 7.443], [-3.83, 9.474, 7.443], [3.83, 4.058, 7.443], [-0.0, 4.058, 7.443], [-0.0, 9.474, 7.443], [-0.0, 14.891, 7.443], [3.83, 9.474, 7.443], [-1.915, 8.126, 7.361], [-1.915, 13.542, 7.361], [1.915, 2.71, 7.361], [1.915, 8.126, 7.361], [-5.745, 8.126, 7.361], [-1.915, 2.71, 7.361], [-1.915, 9.478, 9.341], [5.745, 4.062, 9.341], [1.915, 4.062, 9.341], [1.915, 9.478, 9.341], [-5.745, 9.478, 9.341], [-1.915, 4.062, 9.341], [-1.915, 6.77, 9.341], [-1.915, 12.186, 9.341], [1.915, 1.354, 9.341], [1.915, 6.77, 9.341], [1.915, 12.186, 9.341], [5.745, 6.77, 9.341], [-3.83, 5.416, 9.342], [-3.83, 10.832, 9.342], [0.0, 0.0, 9.342], [0.0, 5.416, 9.342], [0.0, 10.832, 9.342], [3.83, 5.416, 9.342], [-4.015, 6.766, 11.29], [-3.917, 12.202, 11.24], [0.122, 1.386, 11.23], [0.17, 6.78, 11.307], [0.117, 12.172, 11.272], [3.689, 6.78, 11.298], [-3.742, 9.467, 11.241], [4.017, 4.07, 11.292], [-0.174, 4.055, 11.309], [-0.124, 9.448, 11.231], [-0.119, 14.911, 11.274], [3.971, 9.473, 11.299], [-1.949, 8.063, 11.274], [-1.889, 13.478, 11.253], [1.948, 2.772, 11.275], [1.917, 8.193, 11.183], [-5.771, 8.188, 11.255], [-1.918, 2.64, 11.182], [-1.999, 9.312, 13.469], [5.846, 4.157, 13.658], [1.947, 4.452, 12.736], [1.889, 9.549, 12.91], [-5.75, 9.68, 12.915], [-1.877, 4.129, 14.111], [-1.948, 6.394, 12.745], [-1.909, 11.996, 12.922], [-5.666, 12.366, 13.464], [1.858, 6.717, 14.109], [1.808, 12.103, 13.65], [5.77, 6.707, 12.912], [-3.907, 5.406, 13.16], [-3.831, 10.837, 13.095], [0.04, 0.087, 13.106], [-0.002, 5.418, 13.126], [-0.041, 10.749, 13.106], [3.905, 5.434, 13.159], [-0.679, 17.466, 16.099], [6.214, 10.609, 15.94], [3.454, 10.12, 16.171], [2.791, 14.077, 16.012], [2.098, 17.944, 15.54], [1.43, 21.91, 15.939], [5.546, 14.574, 15.544], [4.852, 18.444, 16.012], [-3.47, 16.984, 16.17], [8.323, 15.054, 16.101], [-0.007, 13.552, 16.085], [-1.763, 15.279, 15.715], [-2.423, 19.178, 15.843], [2.406, 7.925, 15.843], [1.748, 11.823, 15.71], [1.031, 15.783, 16.119], [0.369, 19.692, 16.079], [4.513, 12.342, 16.076], [3.823, 16.26, 16.165], [3.13, 20.177, 16.075], [7.276, 12.827, 16.078], [6.613, 16.737, 16.116], [-0.365, 15.518, 18.164], [-1.061, 19.464, 18.142], [-3.838, 18.968, 18.163], [3.118, 12.088, 18.16], [2.426, 16.025, 18.174], [1.729, 19.949, 18.133], [5.914, 12.572, 18.133], [5.218, 16.496, 18.174], [4.525, 20.432, 18.161], [8.704, 13.056, 18.143], [0.348, 11.587, 18.163], [-2.096, 17.243, 18.149], [4.876, 10.341, 18.162], [2.079, 9.861, 18.15], [1.39, 13.78, 18.15], [0.701, 17.742, 18.159], [-0.008, 21.676, 18.139], [4.177, 14.287, 18.159], [3.466, 18.233, 18.159], [2.767, 22.18, 18.161], [6.942, 14.779, 18.158], [-1.406, 13.325, 18.15], [-0.704, 17.492, 20.279], [6.259, 10.598, 20.279], [3.473, 10.106, 20.279], [2.777, 14.045, 20.279], [2.081, 17.984, 20.279], [1.384, 21.923, 20.279], [5.562, 14.537, 20.279], [4.866, 18.476, 20.279], [-3.49, 16.999, 20.279], [8.348, 15.03, 20.279], [-0.008, 13.552, 20.279], [-1.749, 15.276, 20.279], [-2.445, 19.215, 20.279], [2.429, 7.89, 20.279], [1.733, 11.829, 20.279], [1.036, 15.768, 20.279], [0.34, 19.707, 20.279], [4.518, 12.322, 20.279], [3.822, 16.26, 20.279], [3.125, 20.2, 20.279], [7.303, 12.814, 20.279], [6.607, 16.753, 20.279], [-0.356, 15.522, 22.362], [-1.053, 19.461, 22.362], [-3.838, 18.969, 22.362], [3.125, 12.075, 22.362], [2.429, 16.014, 22.362], [1.733, 19.953, 22.362], [5.911, 12.568, 22.362], [5.214, 16.507, 22.362], [4.518, 20.446, 22.362], [8.696, 13.06, 22.362], [0.34, 11.583, 22.362], [-2.097, 17.245, 22.362], [4.866, 10.352, 22.362], [2.081, 9.86, 22.362], [1.384, 13.799, 22.362], [0.688, 17.738, 22.362], [-0.008, 21.677, 22.362], [4.17, 14.291, 22.362], [3.473, 18.23, 22.362], [2.777, 22.169, 22.362], [6.955, 14.783, 22.362], [-1.401, 13.306, 22.362]]}, "notes_on_the_results": {"warnings": ["The ceramic's top, from which the height is taken, is at its highest F, and 0.93 Å above the bare face's. Of the atoms in its outer 1 Å, 6 of 12 F have risen by 0.28 to 0.93 Å, 3 of 6 Ca have risen by 0.10 to 0.14 Å and 6 of 12 F have sunk by 0.26 to 0.44 Å. The rest have kept their heights within 0.1 Å."]}, "run_times": ["search of a film's placings with PET-MAD (178 atoms): 296 s on 16 vCPUs (AMD EPYC).", "r²SCAN+rVV10 relaxation of a slab in our DFT code (178 atoms): 702 s on 60 vCPUs (AMD EPYC).", "r²SCAN+rVV10 relaxation of a slab in our DFT code, 4 runs (88 to 90 atoms): 63 to 1,060 s each on 16 vCPUs (AMD EPYC).", "r²SCAN+rVV10 levels of a slab in our DFT code (178 atoms): 166 s on 60 vCPUs (Intel Xeon)."]}